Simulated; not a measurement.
{"formula": "Er2Cu2O5", "space_group": "Pna2_1", "property": "electronic permittivity and Born charges", "method": {"name": "HSE06 perturbation theory, with the ions held, on the structure from r²SCAN, in its magnetic order", "program": "our DFT code", "known_error": "In our tests of HSE06 on 15 magnetic insulators, beside four in which it gave no value or didn't finish, the electronic permittivity was typically 6% from the measured one, and no crystal's mean error was much over 10%, except in two compounds of Eu, whose values were 20 and 51% too high, but no tested crystal had 4f in the core."}, "notes": ["The indices and the reflectance, at normal incidence, hold well below the gap and above the vibrations, and the polarisability is by Clausius and Mossotti's relation. A single permittivity is a mean over directions, and the single index and the reflectance follow from the mean electronic permittivity. The principal indices are listed lowest first, and the birefringence is their spread.", "Tensors have x along a and y in the plane of a and b, and a Born tensor is that of the atom at its site's listed position, with a row for each direction of the field. An element's sites are numbered in the structure's order.", "The structure's stability wasn't tested in HSE06.", "The remaining notes are on the crystal's structure and ground state.", "Er is calculated as trivalent, with its 4f electrons held in the core, so their moment and levels are left out. Its PAW file is pslibrary's, regenerated with an added f projector that was set by agreement with VASP.", "r²SCAN can choose the wrong magnetic order, or give one to a crystal that really has none."], "caution": "Some of these results are doubtful; see the notes after them.", "values": {"electronic_permittivity": 4.0, "refractive_index": 2.0, "principal_refractive_indices": [1.934, 2.02, 2.042], "birefringence": 0.108, "reflectance_below_the_gap": 0.111, "electronic_polarisability_Å3_per_formula_unit": 13.6, "electronic_permittivity_tensor": [[4.17, 0, 0], [0, 3.74, 0], [0, 0, 4.08]], "born_charges_e": [{"site": "Er1", "mean": 3.86, "tensor": [[3.58, 0.01, 0.2], [0.16, 4.08, 0.25], [0.23, 0, 3.91]]}, {"site": "Er2", "mean": 3.86, "tensor": [[3.58, -0.03, 0.21], [-0.13, 4.09, -0.27], [0.24, -0.09, 3.91]]}, {"site": "Cu1", "mean": 1.78, "tensor": [[2.27, -0.41, -0.11], [-0.3, 1.11, -0.11], [-0.17, -0.15, 1.96]]}, {"site": "Cu2", "mean": 1.77, "tensor": [[2.28, -0.41, -0.12], [-0.3, 1.09, -0.12], [-0.17, -0.15, 1.95]]}, {"site": "O1", "mean": -2.15, "tensor": [[-2.39, 0.2, -0.26], [0.06, -2.03, -0.02], [-0.26, -0.09, -2.05]]}, {"site": "O2", "mean": -2.39, "tensor": [[-2.31, -0.07, 0.28], [-0.12, -2.17, 0], [0.38, -0.18, -2.68]]}, {"site": "O3", "mean": -2.18, "tensor": [[-2.31, 0, -0.19], [0, -1.97, 0.01], [-0.15, 0, -2.27]]}, {"site": "O4", "mean": -2.39, "tensor": [[-2.31, 0.09, 0.29], [0.03, -2.16, 0.03], [0.38, 0.1, -2.69]]}, {"site": "O5", "mean": -2.16, "tensor": [[-2.39, 0.21, -0.26], [0.07, -2.04, -0.01], [-0.26, -0.05, -2.06]]}]}, "structure": {"cell": {"a": 10.733, "b": 3.448, "c": 12.366}, "sites": [["Er", "4a", 0.0428, 0.2192, 0], ["Er", "4a", 0.2075, 0.2184, 0.3287], ["Cu", "4a", 0.0113, 0.3426, 0.7169], ["Cu", "4a", 0.2381, 0.153, 0.6125], ["O", "4a", 0.0718, 0.2792, 0.5664], ["O", "4a", 0.0759, 0.7247, 0.3561], ["O", "4a", 0.1248, 0.3335, 0.1644], ["O", "4a", 0.1744, 0.7212, 0.9734], ["O", "4a", 0.1774, 0.215, 0.7635]], "relaxed_in": "r²SCAN", "starting_structure": "a measured one from the Crystallography Open Database"}, "ground_state": {"method": "r²SCAN", "program": "our DFT code", "energy_above_hull_meV_per_atom": 30, "magnetic_order_without_4f_moments": "antiferromagnetic"}, "notes_on_the_results": {"notes": ["Where the gap without exact exchange is narrow or closed, as it is here, HSE06's electronic permittivity can be far off.", "The remaining notes are on the crystal's structure and ground state.", "Without a U, the gap in r²SCAN of a compound with moments on an open d shell can be several times too narrow."]}, "run_times": {"this_property": ["Our DFT code, HSE06 single point (36 atoms, 20 k-points, spin-polarised): 15 min on 16 vCPUs (AMD EPYC).", "Our DFT code, HSE06 DFPT permittivity and Born charges with their ground state (36 atoms, 20 k-points, spin-polarised): 92 min on 32 vCPUs (Intel Xeon).", "Together these used 53 vCPU-hours."]}}